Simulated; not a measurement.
{"formula": "Ac2MgZrO6", "space_group": "P2_1/c", "property": "effective masses", "method": {"name": "r²SCAN without spin–orbit coupling or phonons, as the bare bands' conductivity masses, averaged over each edge's carriers at 300 K", "program": "The DFT code and BoltzTraP2 26.3.1"}, "notes": ["A carrier's mass is the harmonic mean over directions.", "The distance to the next band is the least at one k-point, among the states within 0.1 eV of the edge.", "Spin–orbit coupling on its heavy atoms can change the masses markedly.", "Coordinates of k are in the reciprocal axes of the conventional cell.", "The remaining notes are on the crystal's structure and ground state.", "The gap in r²SCAN is typically 20 to 30% too narrow, by our tests."], "caution": "Some of these results are doubtful; see the notes after them.", "values": {"electron_mass_mₑ": 2.1, "electron_masses_by_direction_mₑ": {"along b": 1.5, "at 3° from c": 1.5, "at 3° from the normal to the bc plane": 9.4}, "electron_density_of_states_mass_mₑ": 3.1, "effective_density_of_conduction_states_at_300_K_per_cm3": 1.4e+20, "conduction_bottom_at": "Γ", "distance_to_the_next_conduction_band_eV": 0.06, "hole_mass_mₑ": 3.7, "hole_masses_by_direction_mₑ": {"along b": 3.0, "at 12° from c": 3.2, "at 12° from the normal to the bc plane": 6.4}, "hole_density_of_states_mass_mₑ": 7.5, "effective_density_of_valence_states_at_300_K_per_cm3": 5.2e+20, "valence_top_at": "Γ", "distance_to_the_next_valence_band_eV": 0.0}, "structure": {"cell": {"a": 5.802, "b": 5.817, "c": 10.036, "beta": 125.19}, "sites": [["Mg", "2a", 0, 0, 0], ["Ac", "4e", 0.2424, 0.029, 0.7491], ["Zr", "2d", 0.5, 0, 0.5], ["O", "4e", 0.1772, 0.2159, 0.4595], ["O", "4e", 0.2415, 0.7174, 0.4579], ["O", "4e", 0.328, 0.0182, 0.2508]], "relaxed_in": "r²SCAN", "starting_structure": "a calculated one from the Alexandria database"}, "ground_state": {"method": "r²SCAN", "program": "dft", "energy_above_hull_meV_per_atom": 0, "magnetic_order": "none"}, "notes_on_the_results": {"notes": ["HSE06 puts the conduction bottom at zone-boundary point k = (0.5, 0, 0), so the electrons' masses may differ from these.", "HSE06 puts the valence top at zone-boundary point k = (0.5, 0, 0), so the holes' masses may differ from these."], "on_the_method": {"known_error": "We have no test on bands as narrow as its holes', whose masses depend strongly on the functional, and whose real carriers often hop as small polarons, while in our tests the electrons' masses of 12 semiconductors were 8% off HSE06's."}}, "run_times": {"this_property": ["r²SCAN single point with band energies, 5 runs (20 atoms, 36 k-points): from 13 s (bands at 63 k-points) to 52 s (bands at 284 k-points) on 16 vCPUs, summing to 2.2 min.", "r²SCAN single point with band energies, 2 runs (20 atoms, 36 k-points): 24 s (bands at 1 k-point) and 38 s (bands at 13 k-points) on 4 vCPUs (Intel Xeon).", "BoltzTraP2, band interpolation and Boltzmann transport (20 atoms, 11 bands, 590 irreducible k-points): 29 s on 4 vCPUs (AMD EPYC).", "Together these used 41 vCPU-minutes."]}}